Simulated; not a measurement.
{"formula": "CsZnRuF6", "space_group": "Imma", "property": "Mössbauer parameters", "of": {"nucleus": "99Ru"}, "method": {"name": "r²SCAN", "program": "dft", "known_error": "In our tests its isomer shifts missed 11 measured ones by 0.06 mm/s on average, of a range of 1.9."}, "notes": ["The parameters are for atoms at rest. Velocities are for the γ ray of 89.4 keV. The coupling is eQVzz, for the excited level's tabulated quadrupole moment Q of +231 mb (Stone, IAEA, INDC(NDS)-0833, 2021).", "The hyperfine field rests on the calculated magnetic order, leaves out its orbital and dipolar parts, which can be as large, and isn't given as a value. In our tests on two oxides, with parallel spins, it was 0.9 and 2.9 times the measured one.", "The isomer shift is against Ru metal, from the density at the nucleus by a straight line that is fitted to the measured shifts of 11 sites. Four of those are complex ions, which we calculated in salts of our own choice. We haven't compared this nucleus's calculated couplings with measured ones.", "The gradients are those of the magnetic state, whose order, uneven filling of the orbitals or slight distortion can give a site a gradient or an asymmetry that the structure's symmetry forbids.", "The gradient at Ru depends on how its open d shell is filled, which spin–orbit coupling, left out here, can change. In our tests on four salts of Fe with nearly degenerate d orbitals, the splittings were mostly 1.6 to 3 times too large.", "The remaining notes are on the crystal's structure and ground state.", "r²SCAN can choose the wrong magnetic order, or give one to a crystal that really has none."], "caution": "The crystal's structure or ground state is in some doubt; see the notes after the results.", "structure": {"cell": {"a": 7.323, "b": 7.46, "c": 10.57}, "sites": [["Cs", "4e", 0, 0.25, 0.6161], ["Zn", "4c", 0.25, 0.25, 0.25], ["Ru", "4a", 0, 0, 0], ["F", "4e", 0, 0.25, 0.3166], ["F", "4e", 0, 0.25, 0.9215], ["F", "16j", 0.1957, 0.0493, 0.1238]], "relaxed_in": "r²SCAN", "starting_structure": "a calculated one from the Alexandria database"}, "values": {"sites": {"Ru": {"isomer_shift_mm_per_s": -0.77, "quadrupole_coupling_mm_per_s": -1.64, "Vzz_1e21_V_per_m2": -21.2, "asymmetry": 0.18, "Vzz_axis": "towards a neighbouring F", "contact_hyperfine_field_T": null}}}, "ground_state": {"method": "r²SCAN", "program": "dft", "energy_above_hull_meV_per_atom": 25, "magnetic_order": "antiferromagnetic"}, "notes_on_the_results": {"notes": ["At Ru the calculation gives a contact hyperfine field of size 23.5 T.", "By Löwdin's projections, Ru's d orbitals hold 6.24 electrons, and dxy + dx²−y² − (dxz + dyz)/2 − dz² is −0.78, with z along the axis of Vzz. These counts move charge from anions to cations, so they compare only between sites with like neighbours, and to about 0.03 electron. A positive imbalance makes Vzz more positive, but uneven p orbitals, which aren't counted, often outweigh it.", "The remaining notes are on the crystal's structure and ground state.", "Without a U, the gap in r²SCAN of a compound with moments on an open d shell can be several times too narrow.", "The ground state leaves out spin–orbit coupling, which is strong on Ru, and can change or remove the moments, and with them the order and any gap."]}, "run_times": {"this_property": ["r²SCAN single point with electric field gradients (18 atoms, 5×5×5 k-mesh, spin-polarised): 37 s on 16 vCPUs (Intel Xeon).", "r²SCAN single point (18 atoms, 5×5×5 k-mesh, spin-polarised): 65 s on 16 vCPUs (Intel Xeon).", "Together these used 27 vCPU-minutes."]}}